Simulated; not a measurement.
{"formula": "Y3NbPd12", "space_group": "P4/mmm", "property": "plasma frequency and Fermi velocity", "method": {"name": "r²SCAN", "program": "The DFT code and BoltzTraP2 26.3.1", "known_error": "In our tests on 28 metals, its plasma frequencies missed the measured ones by 13% in the median and were mostly too high, most of all in the magnets Fe and FeSn, at 1.7 and 2.6 times the measured."}, "notes": ["BoltzTraP2 interpolated the bands from 540 irreducible k-points. The sums over the Fermi surface are at 300 K, without spin–orbit coupling. The plasma frequency is Drude's, unscreened. All electrons are taken to have one mean free path λ, which isn't calculated. Correlations that make electrons heavier are left out."], "structure": {"cell": {"a": 4.048, "c": 16.255}, "sites": [["Y", "1a", 0, 0, 0], ["Y", "2g", 0, 0, 0.2514], ["Nb", "1b", 0, 0, 0.5], ["Pd", "1c", 0.5, 0.5, 0], ["Pd", "1d", 0.5, 0.5, 0.5], ["Pd", "2h", 0.5, 0.5, 0.2576], ["Pd", "4i", 0, 0.5, 0.128], ["Pd", "4i", 0, 0.5, 0.386]], "relaxed_in": "r²SCAN", "starting_structure": "a calculated one from the Alexandria database"}, "values": {"plasma_frequency_eV": 3.33, "rms_fermi_velocity_1e5_m_per_s": 6.44, "resistivity_times_mean_free_path_1e-16_ohm_m2": 29.8, "lowest_plasma_frequency_eV": 3.1, "highest_plasma_frequency_eV": 3.44, "resistivity_times_mean_free_path_along_best_axis_1e-16_ohm_m2": 26.8, "resistivity_times_mean_free_path_along_worst_axis_1e-16_ohm_m2": 38.6}, "ground_state": {"method": "r²SCAN", "program": "dft", "energy_above_hull_meV_per_atom": 0, "magnetic_order": "none"}, "notes_on_the_results": {"notes": ["The plasma frequency is 3.44 eV in the ab plane and 3.10 along c, with a root mean square of 3.33. On their own k-mesh, these sums have 0.17 states per eV and atom at the Fermi level.", "The resistivity times λ is 26.8 × 10⁻¹⁶ Ω m² in the ab plane and 38.6 along c, with a harmonic mean of 29.8."]}, "run_times": {"this_property": ["r²SCAN single point with band energies, 7 runs (16 atoms, 196 k-points): from 9 s (bands at 40 k-points) to 57 s (bands at 320 k-points) on 16 vCPUs, summing to 3.7 min.", "BoltzTraP2, band interpolation and Boltzmann transport, 4 runs (16 atoms, 8 bands): from 4 s (40 irreducible k-points) to 6 s (207 irreducible k-points) on 4 vCPUs (AMD EPYC), summing to 19 s.", "Together these used 60 vCPU-minutes."]}}